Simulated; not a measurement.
{"formula": "V3Sn", "space_group": "Pm-3n", "property": "a structure, formation energy and energy above competing phases from up to four learned potentials", "method": {"name": "a look by learned potentials, starting from the crystal as relaxed in r²SCAN", "program": "UPET 0.3.1; MACE 0.3.16; ASE 3.30", "run_in": "the learned potential PET-OMATPES", "as_run": ["Learned potentials relaxed the crystal again, with its symmetry kept, so the structure and all values here come from their relaxations and not from DFT's. They give no moments and no gap. This is PET-OMATPES's structure."], "in_general": "Up to four learned potentials, and not DFT, relax the crystal, its elements and its likeliest competing phases: PET-MAD 1.6 and PET-OMATPES, which learned r²SCAN, and PET-OMat and MACE-MPA-0, which learned PBE. The first that suits it gives the values. None has dispersion or tells magnetic orders apart. For nine in ten dense, nonmagnetic crystals, volume was within 1% of r²SCAN's, and energy above competing phases within 25 meV per atom. ASE relaxes each structure, and our own scripts compare their energies. A gas is taken as a solid, with a fixed correction to r²SCAN's gas in the potentials that learned that functional."}, "notes": ["potential | learned from | space group | volume (Å³ per atom) | formation energy (eV per atom) | height above the lowest mixture (meV per atom)", "Fixed settings of the potentials' relaxations of a crystal and its competing phases, unless a run says otherwise: BFGS moves the atoms and the cell together, in steps of up to 0.15 Å, until the forces are under 0.003 eV/Å or ten energies in a row lie within 0.04 meV per atom. It stops after 300 steps, or fewer in a cell of over 20 atoms, and has then settled only if its energy moved by under 2 meV per atom in the last fifth of those steps."], "caution": "Some of these results are doubtful; see the notes after them.", "structure": {"cell": {"a": 5.026}, "sites": [["V", "6c", 0.25, 0, 0.5], ["Sn", "2a", 0, 0, 0]], "relaxed_in": "r²SCAN", "starting_structure": "a measured one from the Crystallography Open Database"}, "values": {"volume_in_a_learned_potential_at_its_own_relaxed_structure_in_Å³_per_atom": 15.08, "formation_energy_in_a_learned_potential_at_its_own_relaxed_structures_in_eV_per_atom": -0.108, "energy_above_competing_phases_in_a_learned_potential_at_its_own_relaxed_structures_in_meV_per_atom": -33}, "notes_on_the_results": {"notes": ["Learned potentials relaxed the crystal again, with its symmetry kept, so the structure and all values here come from their relaxations and not from DFT's. They give no moments and no gap. This is PET-OMATPES's structure.", "Relaxed V₃Sn: space group Pm-3n, 8 atoms in the primitive cell, 15.08 Å³ per atom, 7.48 g/cm³", "{\"group\": \"Pm-3n\", \"cell\": {\"a\": 4.941}, \"sites\": [[\"V\", \"6c\", 0.25, 0, 0.5], [\"Sn\", \"2a\", 0, 0, 0]]}", "Neighbours: V has 10 V (2 at 2.47 and 8 at 3.03 Å) and 4 Sn at 2.76 Å. Sn has 12 V at 2.76 Å [icosahedron].", "PET-OMATPES | r²SCAN | Pm-3n | 15.08 | −0.108 | −33", "PET-OMat | PBE | Pm-3n | 15.28 | −0.072 | −18", "MACE-MPA-0 | PBE | Pm-3n | 15.29 | −0.059 | −9", "Each potential's energies are on its own scale. It relaxed the elements too, and the listed phases that were likeliest to compete: 5 compounds of other formulas. In PET-OMATPES the energy above these competing phases is −33 meV per atom, which is the height above the mixture.", "PET-MAD is left out, since it learned from calculations without spin. Given the above, the following numbers count as no result, and can be far off. PET-MAD gave a volume of 14.96 Å³ per atom, a formation energy of −0.102 eV per atom and a height of −35 meV per atom above the lowest mixture.", "In PET-OMATPES and PET-OMat, the lowest mixture is 60% V₂Sn (from OQMD, space group I4/mmm) and 40% V₇Sn (from our own calculations, space group Pmma), by atoms. In MACE-MPA-0 and PET-MAD, it is 60% V₂Sn (from OQMD, space group I4/mmm) and 40% V₇Sn (from Alexandria, space group I4/mmm), by atoms.", "Relaxing the crystal took 2 steps in PET-OMATPES (from PET-OMat's result), 3 steps in PET-OMat and 3 steps in MACE-MPA-0."]}, "run_times": {"this_calculation": ["The learned potentials MACE-MPA-0, PET-MAD, PET-OMat and PET-OMATPES, relaxation in each, 10 runs: from 14 s (3 atoms) to 26 s (16 atoms) on 4 vCPUs, summing to 3.3 min."]}}